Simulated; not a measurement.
{"material": "amorphous SiO₂/largely crystalline HfO₂ with an oxide layer of 50% Be and 50% Ce", "family": "dipole layers between amorphous silica and largely crystalline hafnia", "design": {"dopant": "Be", "codopant": "Ce", "share": 50}, "added_cations_1e14_per_cm2": {"Be": 3.63, "Ce": 3.63}, "method": "Learned potentials made this structure. NEP89 quenched the two films, and PET-MAD relaxed them, and then, with every mass set to 25 u, melted the middle of the stack at 5000 K, held it at 3200 K for 4.5 ps, cooled it to 1400 K in 9 ps and then to 100 K, and relaxed it. r²SCAN at 500 eV (PAW, Γ point, dipole correction) then relaxed it for up to 12 steps, towards 0.12 eV/Å. Atoms tagged 0 stayed where the potentials put them, and those tagged 2 moved as one body. The undoped stacks' and crystalline oxides' values were calculated beforehand in the DFT code, with the same PAW files. A threshold shift is the vacuum step of a blank, which is the same stack with a layer of HfO₂, less this stack's.", "check_against_measurements": "This method missed its check: for six elements, differences between mean shifts were 0.32 V off, where 0.25 was allowed and predicting no change gives 0.44. That supports a large change's direction, and not its size. The other quantities are unchecked. No measured shift was compared for Be. No measured shift was compared for Ce.", "limits": "There is no silicon channel, gate metal or fixed charge, and the layer was put at the interface by hand. The potentials have no explicit long-range electrostatics. PET-MAD's energies favour large dipoles more than r²SCAN's do, so it probably exaggerates differences between layers. The slab's free faces can set its gap. The melt's height is fixed by an assumed volume for each oxide, which the added thickness mostly repeats.", "note": "This is one small glass. Its step scatters from glass to glass by 0.6 to 1.2 V, depending on the layer, so only the mean of many is a prediction. A state's shares are as the DFT code divides it among the atoms, and another division would give other shares.", "zero_of_the_shifts": "The blank only adds HfO₂ to HfO₂, which should shift nothing, yet its vacuum step lies 0.26 ± 0.05 V from that of the stack with no layer, for an unknown cause. So the zero of these shifts is unsure by about that much, and those from the blank were mostly more negative than the measured ones.", "threshold_shift_of_all_cells_V": {"mean": -0.338, "standard_error": 0.061, "cells": 125, "mean_from_the_stack_with_no_layer": -0.088}, "r2SCAN": {"vacuum_step_hafnia_less_silica_eV": -1.222, "slab_gap_eV": 0.968, "highest_filled_state_shares": {"Si": 0.0, "O": 0.95, "Hf": 0.05, "Be": 0.0, "Ce": 0.0}, "lowest_empty_state_shares": {"Si": 0.0, "O": 0.04, "Hf": 0.0, "Be": 0.0, "Ce": 0.96}, "threshold_shift_V": -0.321, "largest_force_left_eV_per_angstrom": 0.117, "dopants": {"Be": {"effective_coordination_number": 3.12, "oxygen_bond_angstrom": 1.561, "share_of_its_oxygens_on_Si": 0.4, "share_of_its_oxygens_on_Hf": 0.5}, "Ce": {"effective_coordination_number": 4.91, "oxygen_bond_angstrom": 2.222, "share_of_its_oxygens_on_Si": 0.14, "share_of_its_oxygens_on_Hf": 0.81}}, "Si_O_Si_bridges": 45, "oxygens_on_one_Si": 7, "O_O_bonds": 0}, "structure_from_the_learned_potentials": {"cell_angstrom": [10.5, 10.5, 29.0], "elements": "Si O Si Si Si O O O O Si O O Si O O O O O Si O O Si O O Si Si O Si O Si O O O O Si O O Si O Si O O O Si Si O Si Si Si O Si O O O Si O O O O O O O O Si O O O O O Si O O Hf O Hf O O O O O O Hf O O O Hf Hf O Hf O O Hf Hf Hf O O Hf O Hf O O Hf Hf Hf O Hf O O O Hf O O Hf Hf Hf O O O O O O Hf O O Hf O O O O O O O O O O Hf O O Hf Hf O O O O Be Ce O Be Ce Be O O Ce O O O O Ce O Be O O O O", "tags": "00001001110001000001110011011001110110111000011011000011100110111100100022121212221221212222211121112112212222112212212112211122222111111211111111111111111111111111", "positions_angstrom": [[8.664, 9.329, 6.477], [10.185, 8.838, 6.417], [7.684, 6.596, 6.331], [7.259, 2.282, 8.756], [7.857, 8.671, 11.864], [2.057, 10.131, 6.398], [5.978, 1.662, 7.963], [2.7, 5.352, 11.487], [4.616, 6.728, 12.669], [2.797, 2.399, 9.342], [9.453, 3.037, 5.484], [3.985, 9.291, 7.874], [4.941, 5.082, 6.504], [10.282, 0.047, 9.847], [10.035, 4.465, 7.733], [1.264, 8.725, 8.462], [8.048, 9.364, 7.998], [1.68, 3.224, 8.53], [7.469, 8.053, 8.797], [3.73, 8.935, 12.658], [3.733, 7.382, 10.069], [3.71, 10.015, 11.414], [6.226, 5.941, 5.987], [8.746, 0.332, 5.867], [5.293, 4.328, 9.391], [4.029, 6.232, 11.23], [8.416, 2.32, 7.641], [9.076, 0.73, 10.729], [4.23, 3.142, 9.447], [5.539, 1.998, 6.417], [4.389, 0.881, 6.146], [0.477, 6.217, 12.537], [0.289, 8.216, 10.899], [7.812, 1.287, 9.892], [3.386, 0.126, 7.188], [2.266, 2.234, 10.807], [0.483, 4.952, 10.177], [2.026, 5.938, 6.351], [8.475, 10.154, 11.779], [5.126, 8.183, 13.399], [6.801, 3.717, 9.332], [6.88, 1.986, 5.494], [7.811, 8.13, 5.729], [4.512, 8.522, 9.175], [0.859, 4.606, 8.647], [9.622, 1.979, 11.573], [0.094, 2.266, 12.823], [1.22, 8.806, 6.841], [1.12, 5.02, 11.67], [5.206, 5.264, 10.69], [9.922, 4.499, 6.104], [8.8, 5.603, 5.708], [1.813, 5.718, 7.952], [5.887, 7.891, 8.656], [10.483, 7.73, 12.425], [0.768, 3.722, 12.559], [6.424, 8.732, 12.595], [4.932, 5.23, 8.107], [3.539, 5.602, 5.885], [2.256, 9.89, 10.701], [9.021, 4.394, 15.68], [0.9, 5.006, 5.588], [4.82, 9.702, 10.295], [0.909, 9.361, 9.937], [7.812, 8.067, 10.359], [8.877, 7.751, 12.722], [4.967, 3.49, 6.193], [1.839, 7.519, 6.098], [0.725, 8.663, 13.521], [8.409, 1.913, 6.07], [7.998, 6.759, 7.945], [3.024, 1.074, 8.431], [6.214, 5.232, 21.99], [7.326, 3.482, 21.7], [5.047, 0.117, 19.081], [10.047, 10.48, 21.502], [3.176, 2.787, 13.531], [7.656, 1.733, 23.514], [9.994, 2.098, 17.493], [4.848, 1.729, 23.466], [10.046, 3.475, 21.498], [3.55, 10.479, 23.089], [1.342, 3.627, 18.199], [2.078, 10.478, 21.697], [7.327, 10.484, 21.701], [5.988, 0.341, 15.792], [0.962, 1.729, 21.979], [3.732, 6.159, 15.83], [0.964, 8.729, 21.982], [2.406, 8.73, 23.512], [2.405, 1.732, 23.505], [8.802, 3.479, 23.087], [0.964, 5.228, 21.98], [6.857, 3.415, 19.094], [5.894, 8.7, 19.786], [8.519, 2.114, 19.665], [6.215, 8.733, 21.988], [8.714, 7.168, 17.713], [10.074, 7.083, 19.334], [5.892, 4.688, 15.156], [4.798, 10.482, 21.506], [4.494, 7.982, 16.352], [10.101, 3.458, 19.347], [8.801, 10.482, 23.089], [7.658, 5.23, 23.516], [1.891, 8.848, 18.147], [10.1, 1.73, 23.459], [4.848, 5.231, 23.465], [2.076, 6.979, 21.698], [6.212, 1.732, 21.989], [3.063, 3.423, 16.207], [6.042, 6.984, 17.611], [3.55, 6.978, 23.09], [3.548, 3.479, 23.089], [9.471, 0.304, 19.335], [10.045, 6.978, 21.498], [4.848, 8.729, 23.462], [3.102, 10.456, 18.814], [2.405, 5.229, 23.511], [7.827, 10.482, 18.149], [5.897, 1.741, 19.826], [8.804, 6.98, 23.09], [7.658, 8.736, 23.516], [0.655, 1.659, 19.818], [4.94, 6.566, 19.413], [3.609, 7.67, 18.217], [4.797, 6.98, 21.505], [10.1, 5.227, 23.455], [4.797, 3.48, 21.507], [2.077, 3.481, 21.694], [10.1, 8.725, 23.458], [2.652, 8.972, 16.176], [5.275, 4.318, 17.965], [2.0, 1.273, 15.504], [3.351, 5.433, 19.454], [7.384, 8.573, 18.336], [8.539, 4.546, 18.611], [7.326, 6.983, 21.706], [8.85, 2.314, 15.921], [5.08, 3.268, 16.317], [4.949, 1.367, 17.283], [0.937, 8.518, 19.886], [5.304, 1.84, 14.654], [6.363, 5.26, 19.954], [2.57, 1.95, 12.254], [1.77, 1.618, 17.695], [0.937, 7.058, 17.766], [4.403, 1.894, 13.43], [2.142, 10.001, 14.251], [2.614, 2.627, 14.941], [3.937, 0.883, 12.282], [0.442, 10.248, 17.894], [7.655, 5.459, 16.577], [5.629, 9.465, 17.322], [8.834, 8.767, 19.726], [9.872, 2.229, 14.241], [0.415, 5.306, 19.867], [2.447, 5.388, 17.635], [1.284, 1.132, 12.88], [4.961, 5.853, 14.856], [7.833, 0.653, 15.427], [7.146, 2.968, 16.985], [5.678, 7.255, 14.729], [4.873, 9.442, 14.72]]}, "structure_after_r2SCAN": {"cell_angstrom": [10.5, 10.5, 29.0], "elements": "Si O Si Si Si O O O O Si O O Si O O O O O Si O O Si O O Si Si O Si O Si O O O O Si O O Si O Si O O O Si Si O Si Si Si O Si O O O Si O O O O O O O O Si O O O O O Si O O Hf O Hf O O O O O O Hf O O O Hf Hf O Hf O O Hf Hf Hf O O Hf O Hf O O Hf Hf Hf O Hf O O O Hf O O Hf Hf Hf O O O O O O Hf O O Hf O O O O O O O O O O Hf O O Hf Hf O O O O Be Ce O Be Ce Be O O Ce O O O O Ce O Be O O O O", "tags": "00001001110001000001110011011001110110111000011011000011100110111100100022121212221221212222211121112112212222112212212112211122222111111211111111111111111111111111", "positions_angstrom": [[8.664, 9.329, 6.477], [10.185, 8.838, 6.417], [7.684, 6.596, 6.331], [7.259, 2.282, 8.756], [7.86, 8.683, 11.843], [2.057, 10.131, 6.398], [5.978, 1.662, 7.963], [2.684, 5.355, 11.47], [4.591, 6.73, 12.646], [2.804, 2.403, 9.328], [9.453, 3.037, 5.484], [3.985, 9.291, 7.874], [4.941, 5.082, 6.504], [10.263, 0.03, 9.831], [10.035, 4.465, 7.733], [1.264, 8.725, 8.462], [8.048, 9.364, 7.998], [1.68, 3.224, 8.53], [7.469, 8.053, 8.797], [3.707, 8.93, 12.61], [3.722, 7.384, 10.058], [3.699, 10.018, 11.377], [6.226, 5.941, 5.987], [8.746, 0.332, 5.867], [5.298, 4.326, 9.383], [4.012, 6.226, 11.206], [8.416, 2.32, 7.641], [9.063, 0.725, 10.705], [4.239, 3.137, 9.438], [5.539, 1.998, 6.417], [4.389, 0.881, 6.146], [0.464, 6.196, 12.545], [0.303, 8.202, 10.892], [7.787, 1.268, 9.886], [3.386, 0.126, 7.188], [2.266, 2.25, 10.791], [0.461, 4.962, 10.17], [2.026, 5.938, 6.351], [8.481, 10.166, 11.783], [5.12, 8.184, 13.348], [6.806, 3.716, 9.339], [6.88, 1.986, 5.494], [7.811, 8.13, 5.729], [4.512, 8.522, 9.175], [0.859, 4.606, 8.647], [9.619, 1.994, 11.517], [0.088, 2.263, 12.769], [1.22, 8.806, 6.841], [1.108, 5.015, 11.655], [5.197, 5.265, 10.682], [9.922, 4.499, 6.104], [8.8, 5.603, 5.708], [1.813, 5.718, 7.952], [5.887, 7.891, 8.656], [10.469, 7.707, 12.404], [0.776, 3.712, 12.54], [6.412, 8.736, 12.542], [4.932, 5.23, 8.107], [3.539, 5.602, 5.885], [2.243, 9.898, 10.681], [8.965, 4.376, 15.603], [0.9, 5.006, 5.588], [4.824, 9.707, 10.281], [0.899, 9.357, 9.925], [7.829, 8.074, 10.348], [8.869, 7.748, 12.692], [4.967, 3.49, 6.193], [1.839, 7.519, 6.098], [0.702, 8.637, 13.516], [8.409, 1.913, 6.07], [7.998, 6.759, 7.945], [3.024, 1.074, 8.431], [6.162, 5.211, 21.89], [7.273, 3.461, 21.599], [5.028, 0.091, 18.978], [9.995, 10.459, 21.402], [3.165, 2.77, 13.492], [7.604, 1.712, 23.413], [9.971, 2.076, 17.387], [4.795, 1.709, 23.365], [9.994, 3.454, 21.398], [3.497, 10.458, 22.988], [1.291, 3.61, 18.087], [2.025, 10.458, 21.596], [7.275, 10.463, 21.6], [5.981, 0.318, 15.702], [0.91, 1.708, 21.879], [3.708, 6.145, 15.744], [0.912, 8.708, 21.881], [2.353, 8.71, 23.411], [2.352, 1.711, 23.405], [8.75, 3.459, 22.986], [0.912, 5.207, 21.88], [6.806, 3.39, 19.021], [5.856, 8.677, 19.681], [8.486, 2.083, 19.56], [6.162, 8.713, 21.888], [8.689, 7.141, 17.611], [10.045, 7.046, 19.229], [5.851, 4.675, 15.091], [4.746, 10.461, 21.405], [4.47, 7.963, 16.27], [10.057, 3.442, 19.249], [8.749, 10.461, 22.988], [7.606, 5.21, 23.416], [1.863, 8.816, 18.059], [10.047, 1.71, 23.358], [4.796, 5.21, 23.364], [2.024, 6.958, 21.598], [6.159, 1.712, 21.889], [3.029, 3.399, 16.146], [6.022, 6.948, 17.517], [3.498, 6.958, 22.99], [3.495, 3.458, 22.988], [9.438, 0.274, 19.258], [9.992, 6.958, 21.398], [4.796, 8.708, 23.361], [3.079, 10.439, 18.69], [2.353, 5.208, 23.41], [7.799, 10.457, 18.06], [5.856, 1.714, 19.723], [8.752, 6.959, 22.989], [7.606, 8.715, 23.415], [0.616, 1.635, 19.71], [4.913, 6.565, 19.336], [3.58, 7.647, 18.121], [4.744, 6.959, 21.405], [10.048, 5.207, 23.355], [4.744, 3.459, 21.406], [2.025, 3.46, 21.593], [10.048, 8.704, 23.357], [2.621, 8.955, 16.076], [5.207, 4.264, 17.89], [1.985, 1.246, 15.431], [3.314, 5.433, 19.364], [7.37, 8.548, 18.249], [8.493, 4.53, 18.526], [7.274, 6.962, 21.605], [8.808, 2.308, 15.842], [5.044, 3.239, 16.232], [4.93, 1.33, 17.184], [0.904, 8.489, 19.78], [5.314, 1.823, 14.574], [6.325, 5.253, 19.844], [2.569, 1.937, 12.218], [1.733, 1.585, 17.626], [0.916, 7.04, 17.655], [4.401, 1.896, 13.373], [2.117, 9.987, 14.186], [2.579, 2.612, 14.887], [3.941, 0.883, 12.234], [0.424, 10.228, 17.796], [7.603, 5.444, 16.518], [5.627, 9.426, 17.218], [8.804, 8.735, 19.634], [9.876, 2.206, 14.189], [0.386, 5.285, 19.756], [2.422, 5.357, 17.545], [1.27, 1.111, 12.821], [4.941, 5.85, 14.78], [7.82, 0.626, 15.334], [7.103, 2.944, 16.905], [5.686, 7.247, 14.673], [4.844, 9.426, 14.645]]}, "run_times": ["melt and quench of 2 cells with the learned potential PET-MAD, 64 runs (164 atoms): 2,115 to 5,025 s each on 4 vCPUs (AMD EPYC, Intel Xeon).", "r²SCAN relaxation, 128 runs (164 atoms): 393 to 2,494 s each on 16 vCPUs (AMD EPYC, Intel Xeon).", "HSE06 single point, 4 runs (164 atoms): 397 to 763 s each on 16 vCPUs (AMD EPYC)."]}